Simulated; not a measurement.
{"formula": "Ca3RuO6", "space_group": "R-3", "property": "band gap", "method": {"name": "HSE06, without phonons or spin–orbit coupling", "program": "The DFT code, with its own PAW data", "known_error": "In our one test on a magnet of a 4d or 5d metal HSE06's gap was about 2 eV wider than the measured one, and in 44 magnetic insulators of 3d metals it missed by 0.7 eV on average."}, "notes": ["The remaining notes are on the crystal's structure and ground state.", "Without a U, r²SCAN can turn an insulating oxide or halide with moments into a metal.", "r²SCAN can give a metal moments that are too large, or that the real one lacks, and can choose the wrong order."], "caution": "Some of these results are doubtful; see the notes after them.", "structure": {"cell": {"a": 9.33, "c": 10.863}, "sites": [["Ca", "18f", 0.0423, 0.2693, 0.2023], ["Ru", "3a", 0, 0, 0], ["Ru", "3b", 0, 0, 0.5], ["O", "18f", 0.0265, 0.1843, 0.4032], ["O", "18f", 0.027, 0.1791, 0.8964]], "relaxed_in": "r²SCAN", "starting_structure": "a calculated one from the Open Quantum Materials Database"}, "values": {"band_gap_eV": 0.97, "gap_type": null, "least_direct_gap_eV": null}, "ground_state": {"method": "r²SCAN", "program": "dft", "energy_above_hull_meV_per_atom": 10, "band_gap_eV": 0.0, "magnetic_order": "ferromagnetic"}, "notes_on_the_results": {"notes": ["By itself the majority spin has a gap of 0.97 eV, and the minority spin one of 2.01.", "The band edges were sought over the whole zone, but the least direct gap wasn't.", "HSE06's state is the lowest that the DFT code found in a search among other orbitals, spin states and valences, in the ground state's cell and magnetic order.", "It lies 20 meV per atom below the state that HSE06 reaches without a search, which has no gap.", "Its electrons have less symmetry than the structure, which wasn't relaxed in that state.", "A distortion would probably widen the gap.", "The search can miss a lower state, and doesn't try orders of the charges or orbitals that need a larger cell.", "The gap is from a k-mesh of 54 points, and changes by under 1% on one of 128.", "HSE06 can hold up moments and open a false gap in a compound of a 4d or 5d metal that is really a metal, as many ruthenates and molybdates are.", "The structure was relaxed as a metal's, since r²SCAN leaves it no gap.", "The remaining notes are on the crystal's structure and ground state.", "The Ru ions lie on a symmetry axis and, by a rough count from the net moment, may have their d level partly filled. Uniform strains that split it led to no clearly lower state, but no run started from a Jahn–Teller distortion that alternates from ion to ion. So r²SCAN could have missed a gap that needs such a distortion, or an order of the orbitals or charges.", "The ground state leaves out spin–orbit coupling, which is strong on Ru, and can change or remove the moments, and with them the order and any gap."]}, "run_times": {"this_property": ["HSE06 single point (20 atoms, 54 k-points, spin-polarised): 2.3 min on 16 vCPUs (Intel Xeon).", "HSE06 search for a lower state of the electrons (20 atoms, 54 k-points, spin-polarised): 47 min on 16 vCPUs (Intel Xeon).", "HSE06 single point with a search for the band edges (20 atoms, 54 k-points, spin-polarised): 74 s on 16 vCPUs (Intel Xeon).", "HSE06 single point with a search for the band edges, on a denser k-mesh (20 atoms, 128 k-points, spin-polarised): 2.8 min on 16 vCPUs (Intel Xeon).", "Together these used 14 vCPU-hours."]}}